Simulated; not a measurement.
{"formula": "AuPb3", "space_group": "I-42m", "property": "Bader charges", "method": {"name": "r²SCAN, with Bader's analysis of the density", "program": "our DFT code", "known_error": "In our tests on over 100 crystals, our DFT code's and VASP's mean charges of an element differed by 0.01 e in the median, and by about 0.3 e at most, in perchlorates, where our DFT code's match a calculation with all the electrons."}, "notes": ["Sites are numbered by element in the order of the structure's list, and are given only where an element's atoms differ by 0.05 e or more.", "A Bader charge is not an oxidation state: in a salt it's usually smaller, and in an alloy it also counts how the atoms share the space.", "Our own script averages the atoms' charges, and gives any maximum of the density on a bond between two like atoms of a non-metal or metalloid to those atoms.", "Electrons between the atoms, as in an electride, count as an atom's unless the density has a maximum there.", "The values leave out spin–orbit coupling."], "structure": {"cell": {"a": 12.13, "c": 5.98}, "sites": [["Au", "8f", 0.2949, 0, 0], ["Pb", "8g", 0.3601, 0, 0.5], ["Pb", "8i", 0.0961, 0.0961, 0.255], ["Pb", "8i", 0.2006, 0.2006, 0.7724]], "relaxed_in": "r²SCAN", "starting_structure": "a measured one from the Crystallography Open Database"}, "values": {"mean_charges_e": {"Au": -0.78, "Pb": 0.26}, "charges_of_unlike_sites_e": {"Pb1": 0.37, "Pb2": 0.17, "Pb3": 0.25}, "mean_basin_volumes_Å3": {"Au": 25.8, "Pb": 28.1}}, "ground_state": {"method": "r²SCAN", "program": "our DFT code", "energy_above_hull_meV_per_atom": 1, "magnetic_order": "none"}, "run_times": {"this_property": ["Our DFT code, r²SCAN single point with Bader charges (16 atoms, 192 k-points): 70 s on 4 vCPUs (AMD EPYC)."]}}